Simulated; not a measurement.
{"formula": "La6SnBi5", "space_group": "C2/m", "property": "plasma frequency and Fermi velocity", "method": {"name": "r²SCAN+rVV10", "program": "The DFT code and BoltzTraP2 26.3.1", "known_error": "In our tests on 28 metals, its plasma frequencies missed the measured ones by 13% in the median and were mostly too high, most of all in the magnets Fe and FeSn, at 1.7 and 2.6 times the measured."}, "notes": ["BoltzTraP2 interpolated the bands from 408 irreducible k-points. The sums over the Fermi surface are at 300 K, without spin–orbit coupling. The plasma frequency is Drude's, unscreened. All electrons are taken to have one mean free path λ, which isn't calculated. Correlations that make electrons heavier are left out."], "structure": {"cell": {"a": 8.103, "b": 14.036, "c": 8.091, "beta": 109.54}, "sites": [["La", "4i", 0.2485, 0, 0.7509], ["La", "8j", 0.2484, 0.1659, 0.2478], ["Sn", "2a", 0, 0, 0], ["Bi", "2d", 0, 0.5, 0.5], ["Bi", "4g", 0, 0.3337, 0], ["Bi", "4h", 0, 0.1681, 0.5]], "relaxed_in": "r²SCAN+rVV10", "starting_structure": "a calculated one from the Alexandria database"}, "values": {"plasma_frequency_eV": 2.43, "rms_fermi_velocity_1e5_m_per_s": 3.94, "resistivity_times_mean_free_path_1e-16_ohm_m2": 36.3, "lowest_plasma_frequency_eV": 2.35, "highest_plasma_frequency_eV": 2.5, "resistivity_times_mean_free_path_along_best_axis_1e-16_ohm_m2": 33.9, "resistivity_times_mean_free_path_along_worst_axis_1e-16_ohm_m2": 38.3}, "ground_state": {"method": "r²SCAN+rVV10", "program": "dft", "energy_above_hull_meV_per_atom": 50, "magnetic_order": "none"}, "notes_on_the_results": {"notes": ["The plasma frequency is 2.50 eV at 7° from c, 2.42 at 7° from the normal to the bc plane and 2.35 along b, with a root mean square of 2.43. On their own k-mesh, these sums have 0.52 states per eV and atom at the Fermi level.", "The resistivity times λ is 33.9 × 10⁻¹⁶ Ω m² at 9° from c, 36.8 at 9° from the normal to the bc plane and 38.3 along b, with a harmonic mean of 36.3.", "The remaining notes are on the crystal's structure and ground state.", "Spin–orbit coupling takes the ground state's density of states at the Fermi level from 0.49 to 0.33 per eV per atom."]}, "run_times": {"this_property": ["r²SCAN+rVV10 single point with band energies, 5 runs (12 atoms, 5×5×5 k-mesh): from 17 s (bands at 150 k-points) to 44 s (bands at 320 k-points) on 16 vCPUs (AMD EPYC), summing to 2.7 min.", "BoltzTraP2, band interpolation and Boltzmann transport, 3 runs (12 atoms, 6 bands): from 2 s (150 irreducible k-points) to 3 s (408 irreducible k-points) on 4 vCPUs (AMD EPYC), summing to 8 s.", "Together these used 44 vCPU-minutes."]}}